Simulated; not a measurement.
{"material": "amorphous Al₄₅Si₂₅Ge₁₉La₁₁ oxide", "nominal_atomic_percent": {"Al": 16.54, "Ge": 6.99, "La": 4.04, "O": 63.24, "Si": 9.19}, "how_its_cells_were_made": "The learned potential PET-MAD-S 1.6 cooled 6 melts of about 99 atoms (starting temperature 3600 to 4100 K) at 79 to 90 K/ps, with its pressure corrected to DFT's, to 45% of their starting temperature, and then to 300 K in a few ps. VASP, in r²SCAN+rVV10 without spin, then relaxed each glass's atoms and volume at 0 K. Springs kept the hot anions from pairing. So fast a quench leaves more disorder than a real glass has, and the composition may really crystallise or unmix.", "cell": "Number 2 of 6. One cell's values scatter about the glass's.", "atoms_in_the_cell": {"Al": 16, "Ge": 7, "La": 4, "O": 62, "Si": 9}, "structure": {"method": "A learned potential's quench, last relaxed in r²SCAN+rVV10 by our DFT code.", "cubic_cell_side_angstrom": 10.809, "positions_angstrom": {"Al": [[5.66, 5.3, 2.92], [8.44, 7.97, 5.31], [9.7, 4.76, 5.6], [3.77, 1.56, 7.22], [7.24, 7.78, 7.9], [5.64, 8.46, 10.77], [8.88, 1.29, 1.3], [10.7, 10.1, 1.81], [0.9, 6.37, 2.42], [1.05, 0.66, 8.62], [5.81, 0.16, 2.51], [3.06, 4.13, 9.09], [3.69, 7.32, 2.15], [1.96, 4.58, 4.3], [2.45, 7.08, 5.48], [2.89, 6.61, 10.52]], "Ge": [[8.38, 10.45, 3.87], [2.15, 9.67, 3.89], [5.47, 6.35, 5.83], [6.82, 7.97, 2.3], [8.03, 2.37, 5.02], [0.56, 8.57, 9.75], [2.75, 4.06, 1.73]], "La": [[6.76, 3.16, 7.98], [8.07, 5.26, 0.18], [3.11, 9.14, 7.61], [8.94, 10.74, 7.44]], "O": [[9.15, 1.12, 10.4], [6.93, 1.3, 1.64], [10.16, 5.47, 7.22], [7.53, 5.87, 2.67], [4.82, 0.12, 7.56], [2.93, 3.2, 3.63], [1.25, 4.6, 2.51], [0.13, 1.06, 1.58], [6.86, 7.47, 6.13], [4.09, 2.89, 8.37], [3.71, 5.87, 8.97], [6.83, 1.12, 8.99], [5.39, 7.12, 2.88], [0.43, 9.78, 8.45], [4.51, 1.2, 2.93], [6.09, 4.87, 9.78], [2.29, 0.58, 4.12], [9.02, 9.66, 5.32], [10.48, 7.1, 9.36], [10.46, 1.7, 8.29], [7.08, 9.53, 8.15], [2.82, 5.18, 5.8], [9.98, 6.37, 2.19], [0.23, 2.96, 10.58], [8.97, 10.46, 2.15], [8.11, 6.4, 8.71], [8.53, 3.07, 1.55], [4.16, 7.48, 5.99], [5.76, 7.49, 8.95], [7.49, 1.39, 6.39], [1.63, 0.75, 10.23], [4.32, 7.39, 0.44], [2.5, 2.42, 1.16], [3.38, 8.85, 2.98], [6.68, 10.67, 3.98], [5.68, 5.41, 7.33], [2.13, 8.9, 5.48], [8.38, 3.72, 6.13], [2.04, 6.99, 1.28], [2.31, 0.63, 7.47], [10.73, 9.13, 0.4], [5.94, 9.43, 1.61], [9.13, 1.29, 4.17], [3.87, 5.33, 2.39], [9.42, 4.27, 3.86], [1.47, 6.83, 6.96], [5.14, 9.87, 9.87], [6.06, 4.02, 1.69], [5.68, 5.14, 4.66], [7.11, 7.53, 0.58], [0.63, 4.36, 5.54], [2.22, 8.03, 9.6], [1.63, 4.27, 8.14], [4.07, 1.93, 5.57], [9.07, 8.0, 7.17], [7.97, 8.4, 3.54], [6.87, 2.88, 3.82], [9.2, 6.45, 4.83], [2.75, 4.73, 10.81], [1.73, 6.51, 3.98], [0.61, 9.34, 3.16], [8.73, 3.56, 9.35]], "Si": [[1.15, 1.81, 0.53], [9.6, 6.7, 8.06], [7.03, 2.84, 2.2], [5.95, 10.63, 8.71], [3.51, 1.7, 4.08], [9.01, 5.72, 3.33], [1.41, 5.18, 6.84], [5.33, 5.92, 8.85], [9.8, 2.4, 9.65]]}}, "density": {"method": "The volume that VASP's r²SCAN+rVV10 gave after the learned potential's quench.", "known_error": "It was 4% from the measured density (root mean square) in 45 oxide glasses and dense films.", "g_per_cm3": 3.6}, "thermal_conductivity": {"method": "Calculated by the harmonic theory of Allen and Feldman, in r²SCAN+rVV10 without spin, by our plane-wave PAW DFT code. That relaxed the cell's atoms again at its volume, to 0.003 eV/Å, and found its force constants by perturbation theory, at 500 eV and Γ. They were interpolated to 4×4×4 wavevectors, with the long-ranged forces of the Born charges. A mode's diffusivity sums its couplings to the others by the heat flux, and we gave that sum's delta function a Gaussian's standard deviation of 1.4 meV, which is four spacings of the lower half of the modes. The modes have Bose–Einstein statistics, and the structure is frozen at every temperature. Anharmonicity, the long free paths of sound waves, any electrons' heat and a film's interfaces are left out.", "known_error": "It usually reads low, and it failed its check on films. For about 55 bulk oxide glasses at room temperature, it gave a median 0.8 of the measured value, and 0.65 to 1.1 for eight in ten. About a quarter of those were measured as diffusivities, which we multiplied by our own heat capacities. For 19 oxide and nitride films the median was 0.8 too, but that range was 0.5 to 1.6, and it predicted the changes between one laboratory's films no better than assuming none. In–Zn and In–Ga–Zn oxides read 0.45 to 0.75, and no oxide of Hf or Zr could be checked. Other temperatures are nearly unchecked, and the cold values can be much lower still, as Si₃N₄'s was at 100 K.", "at_300_k_w_per_m_k": 0.777, "along_x_y_and_z_at_300_k_w_per_m_k": [0.736, 0.823, 0.771], "by_temperature_w_per_m_k": {"100 K": 0.36, "150 K": 0.517, "200 K": 0.631, "250 K": 0.715, "300 K": 0.777, "400 K": 0.858, "500 K": 0.907, "600 K": 0.937}}, "dielectric_response": {"method": "Perturbation theory in r²SCAN+rVV10 by our DFT code, on a shifted 2×2×2 mesh, with the ions' part from the harmonic modes at Γ. One soft mode can dominate that part in a cell.", "known_error": "These weren't themselves checked against measurements. In 356 oxide cells both constants were a median 2% above those of a method in VASP, whose static constant erred by about 25% against measured oxides. That one was 1.6 to 1.8 times too high for five of nine films with much La or Zr, and only 0.4 to 0.6 of the four highest measured constants, those of Nb₂O₅, SrTa₂O₆, LaLuO₃ and a bismuth borate.", "electronic_dielectric_constant": 2.81, "static_dielectric_constant": 9.39, "mean_born_charges_e": {"Al": 2.76, "Ge": 3.34, "La": 3.94, "O": -1.8, "Si": 3.12}}, "run_times": ["r²SCAN+rVV10 relaxation, perturbation theory with a field and Allen–Feldman sums in our DFT code (98 atoms): 397 s on 16 vCPUs (AMD EPYC)."]}